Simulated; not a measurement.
{"formula": "RbLi2(BH4)3", "space_group": "P6_222", "property": "electric field gradients and quadrupole couplings", "method": {"name": "r²SCAN", "program": "dft", "known_error": "In our tests on 74 crystals, 83 quadrupole couplings of various elements lay typically 10% from the measured ones, and within 25% four times in five, though small ones can be far off."}, "notes": ["The gradients are for atoms at rest. Vzz is the tensor's principal value of largest size. A coupling is the size of eQVzz/h, for the isotope's tabulated quadrupole moment Q (Stone, IAEA, INDC(NDS)-0833, 2021). A site's number counts its element's sites in the structure's order.", "Our tests had no ²H.", "The remaining notes are on the crystal's structure and ground state.", "The gap in r²SCAN is typically 20 to 30% too narrow, by our tests."], "caution": "Some of these results are doubtful; see the notes after them.", "values": {"sites": {"Rb": {"Vzz_1e21_V_per_m2": 2.46, "asymmetry": 0.71, "isotope": "87Rb", "quadrupole_coupling_size_MHz": 7.93, "highest_NQR_line_MHz": 4.28}, "Li": {"Vzz_1e21_V_per_m2": -0.101, "asymmetry": 0.86, "isotope": "7Li", "quadrupole_coupling_size_MHz": 0.097, "highest_NQR_line_MHz": 0.054}, "B1": {"Vzz_1e21_V_per_m2": 0.066, "asymmetry": 0.39, "Vzz_axis": "along c", "isotope": "11B", "quadrupole_coupling_size_MHz": 0.065, "highest_NQR_line_MHz": 0.033}, "B2": {"Vzz_1e21_V_per_m2": 0.126, "asymmetry": 0.42, "Vzz_axis": "at right angles to c", "isotope": "11B", "quadrupole_coupling_size_MHz": 0.124, "highest_NQR_line_MHz": 0.064}, "H1": {"Vzz_1e21_V_per_m2": 1.87, "asymmetry": 0.05, "isotope": "2H", "quadrupole_coupling_size_MHz": 0.129, "highest_NQR_line_MHz": 0.098}, "H2": {"Vzz_1e21_V_per_m2": 1.79, "asymmetry": 0.15, "isotope": "2H", "quadrupole_coupling_size_MHz": 0.124, "highest_NQR_line_MHz": 0.098}, "H3": {"Vzz_1e21_V_per_m2": 1.76, "asymmetry": 0.1, "isotope": "2H", "quadrupole_coupling_size_MHz": 0.122, "highest_NQR_line_MHz": 0.094}}}, "structure": {"cell": {"a": 7.314, "c": 11.61}, "sites": [["Rb", "3c", 0.5, 0, 0], ["Li", "6i", 0.1345, 0.269, 0], ["B", "3b", 0, 0, 0.5], ["B", "6f", 0.5, 0, 0.2946], ["H", "12k", 0.0395, 0.1524, 0.7739], ["H", "12k", 0.0769, 0.4226, 0.3091], ["H", "12k", 0.1403, 0.507, 0.9011]], "relaxed_in": "r²SCAN", "starting_structure": "a calculated one from the Materials Cloud three-dimensional crystals database, as copied in the data set Massive Atomic Diversity"}, "ground_state": {"method": "r²SCAN", "program": "dft", "energy_above_hull_meV_per_atom": 7, "magnetic_order": "none"}, "notes_on_the_results": {"notes": ["By Löwdin's projections, B1's p orbital along the axis of Vzz holds 1.01 electrons, and the two across it 0.98 each on average; B2's p orbital along the axis of Vzz holds 0.96 electrons, and the two across it 0.96 each on average. These counts move charge from anions to cations, so they compare only between sites with like neighbours, and to about 0.03 electron. In our tests an imbalance of under 0.2 electron followed the gradient poorly.", "Where the asymmetry is near 1, Vzz's sign and axis say little."]}, "run_times": {"this_property": ["r²SCAN single point with electric field gradients (54 atoms, 100 k-points): 8 s on 16 vCPUs (AMD EPYC).", "r²SCAN single point (54 atoms, 100 k-points): 12 s on 16 vCPUs (AMD EPYC).", "Together these used 5.3 vCPU-minutes."]}}